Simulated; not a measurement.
{"formula": "CsLiMoO4", "space_group": "F-43m", "property": "electric field gradients and quadrupole couplings", "method": {"name": "r²SCAN", "program": "dft", "known_error": "In our tests on 74 crystals, 83 quadrupole couplings of various elements lay typically 10% from the measured ones, and within 25% four times in five, though small ones can be far off."}, "notes": ["The gradients are for atoms at rest. Vzz is the tensor's principal value of largest size. A coupling is the size of eQVzz/h, for the isotope's tabulated quadrupole moment Q (Stone, IAEA, INDC(NDS)-0833, 2021).", "The remaining notes are on the crystal's structure and ground state.", "A real form can lie above another if it is made at high pressure or temperature. DFT can also misrank two forms, as r²SCAN puts rutile above anatase, and hcp Co above bcc.", "In a wide-gap oxide of Ti, V, Nb, Ta, Mo or W, the gap in r²SCAN is typically 0 to 15% below the measured edge of absorption, by our tests."], "caution": "The crystal's structure or ground state is in some doubt; see the notes after the results.", "values": {"sites": {"Cs": {"Vzz_1e21_V_per_m2": 0.0}, "Li": {"Vzz_1e21_V_per_m2": 0.0}, "Mo": {"Vzz_1e21_V_per_m2": 0.0}, "O": {"Vzz_1e21_V_per_m2": 1.11, "asymmetry": 0.0, "Vzz_axis": "along ⟨111⟩ (along its bonds to Li and Mo)", "isotope": "17O", "quadrupole_coupling_size_MHz": 0.686, "highest_NQR_line_MHz": 0.206}}}, "structure": {"cell": {"a": 8.415}, "sites": [["Cs", "4a", 0, 0, 0], ["Li", "4c", 0.25, 0.25, 0.25], ["Mo", "4b", 0.5, 0.5, 0.5], ["O", "16e", 0.379, 0.379, 0.379]], "relaxed_in": "r²SCAN", "starting_structure": "a calculated one from the Materials Project"}, "ground_state": {"method": "r²SCAN", "program": "dft", "energy_above_hull_meV_per_atom": 7, "magnetic_order": "none"}, "notes_on_the_results": {"notes": ["Among the atoms of O, Vzz lies along 4 different directions.", "By Löwdin's projections, O's p orbital along the axis of Vzz holds 1.58 electrons, and the two across it 1.65 each on average. These counts move charge from anions to cations, so they compare only between sites with like neighbours, and to about 0.03 electron. In our tests an imbalance of under 0.2 electron followed the gradient poorly.", "The remaining notes are on the crystal's structure and ground state.", "The crystal lies 7 meV per atom above another structure of this formula, one from OQMD in space group Cc."]}, "run_times": {"this_property": ["r²SCAN single point with electric field gradients (7 atoms, 7×7×7 k-mesh): 7 s on 4 vCPUs (AMD EPYC).", "r²SCAN single point (7 atoms, 7×7×7 k-mesh): 6 s on 4 vCPUs (AMD EPYC).", "Together these used 52 vCPU-seconds."]}}